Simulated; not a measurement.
{"step": "Al(N(CH3)2)2I* → Al(N(CH3)2)I* + N(CH3)2*", "face": "D0₂₃-ZrAl₃(110)", "about": "Part of a network of reactions for the thermal atomic layer deposition of ZrAl3 on itself. The slab was cut from the crystal at rev-vdW-DF2's lattice (a = 4.007, c = 17.296 Å), and is 8.6 Å thick, with its lowest 57% of atoms held and Al outermost. In rev-vdW-DF2 it had the lowest surface energy of 26 endings of 5 low-index faces that aren't polar, each in its smallest cell, at chemical potentials midway between those of the film's equilibria with its two neighbouring solids. In rev-vdW-DF2's tests of this slab with Cl, CO and an adatom, a finer k-mesh than the energies' moved an energy of adsorption by up to 0.03 eV (1.9%), a wider cell (where the site was the same) by 0.01 eV (0.7%), and more held layers by 0.05 eV (3.6%), where the percentages are of those energies' mean size. The film is taken to be this form of the crystal, though it may grow in another, or be amorphous.", "method": "Plane-wave PAW DFT in our DFT code. rev-vdW-DF2 made the structures and vibrations, from starts that learned potentials proposed, and r²SCAN+rVV10, optB88-vdW and RPBE are single points on those structures. optB88-vdW is close kin to rev-vdW-DF2, so their agreement shows little, and RPBE has no dispersion, so it binds large fragments too weakly. A star marks what is adsorbed. Each fragment is alone in its cell on a clean face, where a film that grows is crowded and rough. Energies are electronic, with no zero-point energy unless they say so. The slab is Al66Zr18, with its lowest 48 atoms held, in a cell of 1.47 nm² by 25 Å, with a dipole correction. Its k-mesh is 2×2 shifted for structures and 3×3 shifted for energies, which are extrapolated from a Gaussian smearing of 0.2 eV. Each energy had a search for lower electronic states. rev-vdW-DF2's also tested for a magnet, and the other methods have spin only where it found one. Wavenumbers are with the slab held still, so by the reduced mass the stretch of a bond to one of its atoms is too low, by up to about half where that atom is much the lighter. Reactants and products are each at their lowest found, and apart, from runs that aren't among those timed here. Free molecules and solids were relaxed in rev-vdW-DF2 too, in cells and meshes of their own, and each method has one cutoff for them and the slab. Atoms count as bonded within 1.22 times the sum of their covalent radii plus 0.1 Å, and hollows of different stacking aren't told apart.", "search": "The learned potential PET-MAD began 18 scans and 40 guesses with the bonds half made, and refined the lowest, which it also tried at 24 other places. Another learned potential climbed from 32 copies of the lowest tops. DFT tried 2 of the lowest paths, and a lower one may exist. Moves between sites and conformers are taken to be faster than the step. One calculator jumped between all these structures, which is the likely cause of any warning on its trajectory's energy.", "known_errors": ["Against 15 barriers of small molecules on Ru, Rh, Ir and NiAl, derived from measurements (three are those of functionals that match molecular beams, one of them RPBE), the mean absolute error was 0.41 eV (46% of the mean size) in rev-vdW-DF2, 0.50 (55%) in r²SCAN+rVV10, 0.35 (39%) in optB88-vdW and 0.16 (18%) in RPBE. On average rev-vdW-DF2 put the 7 from the gas 0.56 eV (77%) too low, the 5 splittings on the surface 0.29 eV (31%) too low and the 3 recombinations 0.28 eV (22%) too high. In rev-vdW-DF2, 29 differences between them of over 0.2 eV (0.87 on average) were 58% off, and 86% had the right sign. So rev-vdW-DF2 missed our pass mark (0.2 eV and 25%, with differences under 50% off and 85% right in sign). RPBE met it. Trends between faces are barely tested. No measured case had a halogen, a precursor or a large ligand, or was on Mo or a silicide.", "In all 26 whole reactions that were checked against tabulated enthalpies (of metal halides, carbonyls and RuO₄), all four methods put the way from the gaseous precursor to the film too far uphill, by a mean 1.6 to 1.9 eV a molecule (47% to 57% of the mean size). Their spread doesn't show this error, and how it's shared among the steps is unknown.", "A random 162 steps were searched again on PET-MAD alone, about three times as hard and from another seed. In rev-vdW-DF2 its top was over 0.1 eV lower (about 14% of a typical barrier) in 24, and that much higher in 11. Only 10 of the lower ones were converged saddles that lead to the products, and those were at most 0.5 eV lower.", "As a test of the program alone, VASP made r²SCAN+rVV10 single points on the same structures for 1099 steps of smaller fragments without spin. Its barriers differed from our DFT code's by a mean 0.004 eV (0.6% of their mean size), and by at most 0.03."], "outcome": "The top is a saddle that was converged on DFT's forces, with a negative curvature along its mode. DFT relaxations from its two sides gave the structures before and after it. Those could stop at 0.05 eV/Å, so either may be a shelf and no true minimum.", "top_above_the_reactants_eV": {"rev-vdW-DF2": 0.65, "r²SCAN+rVV10": 0.71, "optB88-vdW": 0.67, "RPBE": 0.58, "range": "0.13 eV, 20% of their mean size (0.06 eV without RPBE)"}, "top_above_the_free_molecule_eV": {"rev-vdW-DF2": -2.45, "r²SCAN+rVV10": -2.55, "optB88-vdW": -2.44, "RPBE": -0.93, "range": "1.62 eV, 77% of their mean size (0.11 eV without RPBE)", "signs": "agree"}, "reaction_energy_eV": {"rev-vdW-DF2": -0.39, "r²SCAN+rVV10": -0.38, "optB88-vdW": -0.34, "RPBE": -0.57, "range": "0.23 eV, 55% of their mean size (0.05 eV without RPBE)", "signs": "agree"}, "rates": {"about": "By transition-state theory, at kT/h over the highest in free energy of the top and the two sides, with no tunnelling, diffusion or count of equivalent paths. Where two fragments meet, a constant is per site, and is to be multiplied by both coverages. The adsorbate's atoms vibrate harmonically on a rigid slab, with imaginary modes and those under 50 cm⁻¹ raised to that, which understates the entropy of what is loosely bound.", "°C": [200, 300, 400], "forward": {"rev-vdW-DF2_zero_point_change_to_the_top_eV": -0.05, "rev-vdW-DF2_prefactor_over_the_top_at_300_°C_per_s": "1.4e+13", "log10_rate_constant_per_s": {"rev-vdW-DF2": [6.7, 7.8, 8.7], "r²SCAN+rVV10": [6.0, 7.3, 8.2], "optB88-vdW": [6.5, 7.7, 8.5], "RPBE": [7.4, 8.5, 9.2], "range": [1.4, 1.2, 1.0], "range_without_RPBE": [0.7, 0.5, 0.5]}}, "backward": {"rev-vdW-DF2_zero_point_change_to_the_top_eV": -0.02, "rev-vdW-DF2_prefactor_over_the_top_at_300_°C_per_s": "3.3e+12", "log10_rate_constant_per_s": {"rev-vdW-DF2": [1.6, 3.6, 4.9], "r²SCAN+rVV10": [1.1, 3.1, 4.5], "optB88-vdW": [2.0, 3.9, 5.2], "RPBE": [0.4, 2.5, 4.0], "range": [1.6, 1.4, 1.2], "range_without_RPBE": [0.9, 0.8, 0.7]}}, "from_the_gas": {"about": "Of an ideal gas that is trapped at every collision, and then either leaves or takes this step, on 15 sites a nm².", "collisions_per_site_and_s_at_10_Pa": [5200.0, 4700.0, 4400.0], "log10_chance_per_collision": {"rev-vdW-DF2": [0.0, 0.0, 0.0], "r²SCAN+rVV10": [0.0, 0.0, 0.0], "optB88-vdW": [0.0, 0.0, 0.0], "RPBE": [0.0, -0.1, -0.4], "range": [0.0, 0.1, 0.4], "range_without_RPBE": [0.0, 0.0, 0.0]}}}, "in_rev-vdW-DF2": {"apart": {"Al(N(CH3)2)2I*": "Al to 2 Al and 1 Zr; N to 1 Al (×2)", "Al(N(CH3)2)I*": "Al to 4 Al and 1 Zr; N to 1 Al", "N(CH3)2*": "N to 2 Al"}, "along_the_path": {"before": {"eV_against_the_top_on_the_structures_mesh": -0.5, "parting_Al1–N15_Å": 1.98, "bonded": "Al to 2 Al and 1 Zr; N to 1 Al (×2)"}, "top": {"eV_against_the_top_on_the_structures_mesh": 0.0, "parting_Al1–N15_Å": 2.89, "bonded": "Al to 3 Al and 1 Zr; N to 1 Al (×2)"}, "after": {"eV_against_the_top_on_the_structures_mesh": -0.84, "parting_Al1–N15_Å": 3.94, "bonded": "Al to 4 Al and 1 Zr; N to 1 Al; N to 2 Al"}}, "at_the_top": {"bonds_to_the_slab_Å": {"Al1–Al(s)": [2.73, 2.8, 3.15], "Al1–Zr(s)": [2.78], "N6–Al(s)": [2.04], "N15–Al(s)": [1.9]}, "own_bonds_Å": {"Al1–N6": 1.97, "C2–N6": 1.48, "N6–C7": 1.48, "C11–N15": 1.46, "N15–C16": 1.46, "Al1–I20": 2.59}, "bader_charge_e": -1.41, "bader_charges_e": {"Al1": 1.0, "C2": 0.28, "N6": -1.51, "C7": 0.3, "C11": 0.32, "N15": -1.38, "C16": 0.31, "I20": -0.71}, "work_function_eV": {"clean": 4.21, "with_it": 3.92}, "d_band_centre_of_the_bonded_atoms_when_clean_eV": 1.24, "largest_move_of_a_slab_atom_Å": 0.16, "wavenumbers_cm-1": "147i 26 28 71 81 98 127 139 158 169 189 202 227 240 258 270 282 285 331 343 353 437 485 505 890 917 1019 1031 1070 1072 1095 1113 1116 1134 1205 1214 1384 1387 1403 1409 1411 1414 1428 1432 1437 1443 1450 1458 2817 2861 2879 2901 2904 2909 2945 2953 2978 2979 2983 3066", "structure_Å": "Al1 0.00 0.00 1.33; C2 2.16 1.42 2.51; H3 3.26 1.55 2.62; H4 1.80 2.19 1.80; H5 1.69 1.60 3.49; N6 1.84 0.06 2.03; C7 2.32 -0.91 3.03; H8 2.24 -1.93 2.64; H9 1.74 -0.83 3.97; H10 3.38 -0.71 3.26; C11 0.56 -3.77 2.70; H12 0.68 -3.40 3.73; H13 0.06 -4.75 2.75; H14 1.56 -3.93 2.26; N15 -0.22 -2.83 1.89; C16 -1.56 -2.69 2.45; H17 -1.52 -2.28 3.48; H18 -2.18 -2.03 1.84; H19 -2.07 -3.68 2.52; I20 -1.55 0.98 3.16; Zr(s) -0.14 -0.02 -1.45; Al(s) 2.41 -0.42 0.13; Al(s) 0.35 -2.49 0.11; Al(s) -0.74 2.59 -0.31"}}, "notes": ["No barrier was sought between the gas and its adsorbed state."], "run_times": ["a search for a fragment's poses with the learned potential PET-MAD (104 atoms): 610 s on 16 vCPUs (Intel Xeon).", "a search for a step's saddles with the learned potential PET-MAD (104 atoms): 1,667 s on 16 vCPUs (AMD EPYC).", "rev-vdW-DF2 search for a saddle and its ends in our DFT code, with the learned potential PET-MAD choosing the steps (104 atoms): 846 s on 16 vCPUs (Intel Xeon).", "rev-vdW-DF2 relaxation of a slab in our DFT code (84 atoms): 34 s on 16 vCPUs (Intel Xeon).", "rev-vdW-DF2 single point on a slab in our DFT code, with a search for lower electronic states, 3 runs (84 to 104 atoms): 63 to 358 s each on 16 vCPUs (AMD EPYC, Intel Xeon).", "r²SCAN+rVV10 single point on a slab in our DFT code, with a search for lower electronic states, 2 runs (84 to 104 atoms): 99 to 409 s each on 16 vCPUs (AMD EPYC, Intel Xeon).", "optB88-vdW single point on a slab in our DFT code, with a search for lower electronic states, 2 runs (84 to 104 atoms): 56 to 110 s each on 16 vCPUs (AMD EPYC, Intel Xeon).", "RPBE single point on a slab in our DFT code, with a search for lower electronic states, 2 runs (84 to 104 atoms): 31 to 51 s each on 16 vCPUs (AMD EPYC, Intel Xeon).", "searches for saddles and their ends with a learned potential, and not DFT (104 atoms): 30 s on one shared H100.", "rev-vdW-DF2 force constants of an adsorbate by finite differences in our DFT code, 4 runs (104 atoms): 547 to 788 s each on 16 vCPUs (Intel Xeon)."]}